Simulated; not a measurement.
{"property": "XPS core-level shifts at a defect", "host": "Hf₀.₅Zr₀.₅O₂ in hafnia's polar orthorhombic form, with Hf and Zr in alternate (001) planes", "formula": "HfZrO4", "space_group": "Pc", "defect": "La on a site of Zr next to Sc on a site of Hf", "symbol": "La_Zr–Sc_Hf(0)", "charge": 0, "series": ["Core-level shifts of Sc in Hf₀.₅Zr₀.₅O₂ in hafnia's polar orthorhombic form, with Hf and Zr in alternate (001) planes", "Core-level shifts of the host's atoms around a guest on a site of Zr next to Sc on a site of Hf in Hf₀.₅Zr₀.₅O₂ in hafnia's polar orthorhombic form, with Hf and Zr in alternate (001) planes"], "method": "Every value is calculated by DFT, and not measured, in the plane-wave PAW program VASP 6.6.1. The cell has 144 sites, on a lattice from r²SCAN in our DFT code, with one mean-value k-point, a cutoff of 410 eV and the PAW files Hf_sv_GW, La, O, Sc_sv and Zr_sv. The start is the lowest state of this charge in an earlier search of many sites, shapes and spins, in r²SCAN and HSE06. Its relaxation is in the meta-GGA r²SCAN, as a closed shell. That state's bonds, charges and core levels are used to choose at most three atoms, within 5.5 Å of the defect. On that structure, r²SCAN, the screened hybrid HSE06 and the GGA PBEsol give each one's binding energy as the difference of two total energies (ΔSCF), without and with a whole core hole. Its electron leaves the cell, the valence electrons relax, and the atoms and the other core electrons are held. The hole has no spin, and there is no spin–orbit coupling. Such an energy holds a constant of the PAW file, so only its shift is given, from a reference in the same supercell. Our own code aligns each cell with the perfect one by its far atoms' core levels, and takes out the potential of a charged defect's images, as Kumagai and Oba's point charges (Phys. Rev. B 89, 195205) in the crystal's calculated static permittivity. Bader charges are from critic2, with the smooth valence density summed in the whole density's basins, so they can differ from all-electron ones. The warm-ups start from neutral atoms' density, which in a charged cell draws a harmless warning from VASP's mixer (BRMIX).", "definitions": "A positive shift is to a higher binding energy. It's that between two peaks of one sample, with one Fermi level, in the limit of few defects. A defect that moves the Fermi level also moves all the peaks together, which isn't counted. A charged defect's own potential is counted, with no screening by free carriers or by a nearby defect of the other sign. The initial-state part is from the Kohn–Sham core level in the ground state, and the screening part is the rest, which is negative where the electrons screen the hole better than at the reference. The final state is the one that an SCF with a closed shell reached, and there are no satellites, widths or intensities. Few atoms lie beside a dilute defect, so a shift doesn't show that its peak could be seen. A small v is a vacancy.", "lab_check": "This method missed its lab check, whose mark was a mean miss of 25%. On 36 shifts of a host's atom with one or two known bonds changed, r²SCAN's mean miss was 0.63 eV, or 56% of the measured shifts' mean size (59% in HSE06 and 52% in PBEsol). Of the 34 that were measured at 0.3 eV or more, it gave 33 the right sign and 1 almost no shift, but it gave the smaller shift of Si–H in silicon the wrong sign. All are lines of O, C, Si, Ge or As, so no metal's line was checked, and none was measured at a lone defect in a bulk crystal. They are of the same bond at a surface, at an interface or in a film, where its strain, screening and charge differ. Our shift was too large in 13 of the 14 where our defect was charged (mostly O–H), and too small in 15 of the 22 where it was neutral. On 6 shifts between two forms of a guest, mostly in heavily doped or implanted samples, r²SCAN's mean miss was 2.55 eV (89%), with every sign right. Most of that miss is from two shifts in SiO₂ between forms of opposite charge, which it made about 2.5 times too large.", "known_error": "In our tests in r²SCAN, a cell about twice as large moved 35 shifts at 16 charged defects by a mean 0.02 eV (1.5% of their mean size) and at most 0.08, and 12 shifts at 6 neutral ones by a mean 0.04 eV (6%) and at most 0.15, at a deep defect in silicon. A cutoff of 600 eV with harder PAW files for the light elements moved 20 shifts by a mean 0.01 eV (0.7%). Like atoms' core levels in the perfect cells differ by up to 0.04 eV, and mostly by under 0.01, so a shift of under 0.1 eV means little. Searching 61 defects again, with three times the random moves, found a lower state at 7 of their 183 stable charges (4%).", "notes": ["La's own line isn't given, as charge that falls into its 4f shell splits that line."], "lines": [{"line": "Sc 2p", "atom": "Sc2", "which": "the defect's own Sc", "neighbours_in_r²SCAN": "7 O at 2.01 to 2.31 Å", "Bader_charge_in_r²SCAN_e": 2.09, "against": "the line of Sc_Hf(-1) in the same crystal", "shift_eV": {"r²SCAN": 0.08, "HSE06": 0.12, "PBEsol": 0.07}, "agreement_between_methods": "The three methods don't settle the sign, as at least one is within 0.1 eV of zero. They span 0.05 eV.", "parts_in_r²SCAN_eV": {"initial_state": 0.08, "screening": 0.0}, "alignment_and_images_included_in_r²SCAN_eV": 0.22, "reference_sites_in_r²SCAN": [{"neighbours": "7 O at 2.07 to 2.33 Å", "Bader_charge_e": 2.12}], "shift_in_r²SCAN_in_a_cell_of_312_sites_eV": 0.09}, {"line": "O 1s", "atom": "O6", "which": "the O whose bonds the defect changes most, or one of several such, which is on or near a site of its own, 2.1 Å from the nearest part of the defect", "neighbours_in_r²SCAN": "1 O at 1.49 Å, 1 Sc at 2.14 Å, 1 Zr at 2.15 Å and 1 La at 2.55 Å", "Bader_charge_in_r²SCAN_e": -0.74, "against": "the line of O on the same kind of site in the perfect crystal", "note": "With the hole the lowest empty level lies only 0.15 eV in r²SCAN and 0.08 eV in PBEsol above the highest filled one, at this k-point, and the far atoms feel only part of the charge that they do of a hole in the perfect crystal (66% in r²SCAN and 57% in PBEsol). So some charge may have fallen towards that hole, or another final state may lie close by, and this shift is less sure.", "shift_eV": {"r²SCAN": 2.96, "HSE06": 3.23, "PBEsol": 2.76}, "shift_from_the_mean_line_of_all_its_sites_eV": {"r²SCAN": 2.74, "HSE06": 3.0, "PBEsol": 2.54}, "agreement_between_methods": "The three methods agree on the sign. They span 0.47 eV, or 16% of their mean size.", "parts_in_r²SCAN_eV": {"initial_state": 2.96, "screening": 0.0}, "alignment_and_images_included_in_r²SCAN_eV": 0.01, "reference_sites_in_r²SCAN": [{"share": 0.25, "neighbours": "2 Hf at 2.12 to 2.24 Å and 2 Zr at 2.15 to 2.26 Å", "Bader_charge_e": -1.34, "shift_from_the_mean_eV": 0.21}, {"share": 0.25, "neighbours": "2 Hf at 2.13 to 2.25 Å and 2 Zr at 2.13 to 2.26 Å", "Bader_charge_e": -1.34, "shift_from_the_mean_eV": 0.23}, {"share": 0.25, "neighbours": "2 Hf at 2.04 to 2.13 Å and 1 Zr at 2.17 Å", "Bader_charge_e": -1.32, "shift_from_the_mean_eV": -0.22}, {"is_this_atom's": true, "share": 0.25, "neighbours": "2 Zr at 2.04 to 2.16 Å and 1 Hf at 2.13 Å", "Bader_charge_e": -1.32, "shift_from_the_mean_eV": -0.22}], "shift_in_r²SCAN_in_a_cell_of_312_sites_eV": 2.95}, {"line": "Zr 3d", "atom": "Zr18", "which": "the Zr whose bonds the defect changes most, or one of several such, which is on or near a site of its own, 3.7 Å from the nearest part of the defect", "neighbours_in_r²SCAN": "8 O at 2.00 to 2.47 Å", "Bader_charge_in_r²SCAN_e": 2.65, "against": "the line of Zr in the perfect crystal", "shift_eV": {"r²SCAN": 0.16, "HSE06": 0.2, "PBEsol": 0.12}, "agreement_between_methods": "The three methods agree on the sign. They span 0.08 eV, or 50% of their mean size.", "parts_in_r²SCAN_eV": {"initial_state": 0.17, "screening": -0.01}, "alignment_and_images_included_in_r²SCAN_eV": 0.01, "reference_sites_in_r²SCAN": [{"neighbours": "7 O at 2.04 to 2.26 Å", "Bader_charge_e": 2.67}], "shift_in_r²SCAN_in_a_cell_of_312_sites_eV": 0.18}], "structure_in_r²SCAN": {"shape": "One La lies on a 7-fold site of Zr, with 8 O at 2.31 to 2.83 Å. One Sc lies on a 7-fold site of Hf, with 7 O at 2.01 to 2.31 Å. Those two atoms are 3.74 Å apart. Of the host's other atoms, these have drawn together: O–O from 2.53 to 1.49 Å and Zr–O from 3.23 to 2.47 Å.", "largest_force_eV_per_Å": 0.02, "triplet_above_the_closed_shell_at_this_structure_and_k_point_eV": 3.34, "nearest_and_most_shifted_atoms": {"columns": "atom, x, y and z (Å from the defect's middle), Bader charge (e), and initial-state shift (eV; Hf 4f, O 1s, Sc 2p and Zr 3d) from its own site in the perfect crystal, or for one of the defect's own atoms from its reference", "rows": ["La1 -0.045 1.266 1.374 +2.16 –", "Sc2 0.045 -1.265 -1.374 +2.09 +0.08", "O3 -0.760 0.507 -1.861 -1.32 -0.12", "O4 1.240 -2.654 -2.412 -1.35 -0.14", "O5 -1.479 -2.246 -2.487 -1.34 +0.01", "O6 0.898 -0.958 0.569 -0.74 +2.96", "O7 -1.275 -2.250 0.067 -1.34 -0.28", "O8 1.843 -0.145 -1.963 -1.32 -0.20", "O9 1.295 2.582 2.718 -1.33 -0.16", "O10 1.330 -2.338 0.225 -0.76 +2.70", "O11 -2.051 0.390 0.563 -1.31 -0.18", "O12 -0.838 0.389 3.429 -1.30 -0.29", "O13 1.487 2.571 0.016 -1.33 -0.15", "O14 -1.310 2.902 0.054 -1.34 -0.36", "O15 -1.445 2.840 2.701 -1.33 -0.17", "O16 1.732 -0.070 3.123 -1.34 +0.42", "Hf17 2.838 -3.571 -1.199 +2.64 +0.28", "Zr18 2.765 -1.088 1.629 +2.65 +0.17", "O19 4.318 0.271 2.989 -1.36 +0.42"]}, "references": {"Sc_Hf(-1)": "One Sc lies on a 7-fold site of Hf, with 7 O at 2.07 to 2.33 Å."}, "primitive_cell_Å": ["0.0000 5.0511 0.0000", "-0.0077 0.0000 5.0781", "5.2654 0.0000 -0.0080"], "supercell_matrix": [[-2, 1, -1], [1, -2, -1], [-1, -2, 1]], "nearest_image_Å": 12.5}, "run_times": ["r²SCAN relaxation in VASP, with core levels and a triplet's single point, 2 runs (144 atoms): 953 to 1,178 s each on 16 vCPUs (Intel Xeon).", "r²SCAN relaxation of the perfect cell in VASP, with core levels (144 atoms): 748 s on 16 vCPUs (AMD EPYC).", "r²SCAN single point in VASP, and its Bader charges in critic2, 3 runs (144 atoms): 243 to 280 s each on 16 vCPUs (AMD EPYC, Intel Xeon).", "r²SCAN single points without a core hole and with each, in VASP, from a semilocal warm-up, 4 runs (144 atoms): 470 to 1,877 s each on 16 vCPUs (AMD EPYC, Intel Xeon).", "HSE06 single point without a core hole, in VASP, from a semilocal warm-up, 3 runs (144 atoms): 1,276 to 1,610 s each on 16 vCPUs (AMD EPYC, Intel Xeon).", "HSE06 single point with a core hole, in VASP, from a semilocal warm-up, 9 runs (144 atoms): 953 to 3,075 s each on 16 vCPUs (AMD EPYC, Intel Xeon).", "PBEsol single points without a core hole and with each, in VASP, from a semilocal warm-up, 4 runs (144 atoms): 459 to 1,299 s each on 16 vCPUs (AMD EPYC).", "PBEsol single point without a core hole, in VASP, from a semilocal warm-up (144 atoms): 122 s on 16 vCPUs (AMD EPYC).", "r²SCAN relaxation in VASP, with core levels and a triplet's single point, 2 runs (312 atoms): 3,498 to 4,205 s each on 32 vCPUs (AMD EPYC).", "r²SCAN relaxation of the perfect cell in VASP, with core levels (312 atoms): 1,100 s on 32 vCPUs (Intel Xeon).", "r²SCAN single points without a core hole and with each, in VASP, from a semilocal warm-up, 4 runs (312 atoms): 1,825 to 4,994 s each on 32 vCPUs (AMD EPYC, Intel Xeon)."]}